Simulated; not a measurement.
{"formula": "Rb2ErPuTe4", "space_group": "P2/m", "property": "refractive index and optical absorption", "method": {"name": "r²SCAN+rVV10 by independent particles, moved to HSE06's gap, without excitons, local fields, phonons or spin–orbit coupling", "program": "Our DFT code (and our DFT code for the ground state's spin–orbit coupling)", "known_error": "We have no test on magnets or with 4f electrons held in the core, and in our tests on 54 other crystals with direct gaps over 1.2 eV, it missed the refractive index measured below the gap by 3% on average."}, "notes": ["Spin–orbit coupling, which is left out, splits a partly filled f shell, and may change the gap and this spectrum markedly.", "The onsets share the error of HSE06's gap. We have no test on such magnets, and in our tests on four magnetic dioxides of actinides HSE06 missed the measured gap by 0.3 eV on average.", "The remaining notes are on the crystal's structure and ground state.", "Er is calculated as trivalent, with its 4f electrons held in the core, so their moment and levels are left out. Its PAW file is pslibrary's, regenerated with an added f projector that was set by agreement with VASP.", "A partly filled 5f shell has several states in r²SCAN, and a calculation can end in one that is up to 0.1 eV per atom above the lowest, with another gap and another ranking of the magnetic orders.", "With moments on an open 5f shell, the gap in r²SCAN+rVV10 was typically one to two thirds of HSE06's in our tests, both without spin–orbit coupling, which may narrow them.", "r²SCAN+rVV10 can choose the wrong magnetic order, or give one to a crystal that really has none."], "caution": "Some of these results are doubtful; see the notes after them.", "values": {"refractive_index_at_long_wavelengths": 2.38, "electronic_permittivity": 5.69, "refractive_index_at_589_nm": 2.63, "refractive_index_at_589_nm_by_polarisation": {"nearly perpendicular to the ab plane": 2.4, "at 5° from a": 2.73, "along b": 2.75}, "birefringence_at_long_wavelengths": 0.183, "birefringence_at_589_nm": 0.346, "abbe_number": null, "onset_of_direct_absorption_at_1_per_μm_eV": 2.18, "onset_above_band_gap_eV": 0.22, "onset_of_direct_absorption_at_10_per_μm_eV": 3.13, "direct_absorption_at_589_nm_per_μm": 0.39, "efficiency_of_an_ideal_solar_cell_0.5_μm_thick_by_direct_absorption_percent": 14.7}, "structure": {"cell": {"a": 7.881, "b": 4.511, "c": 8.791, "beta": 107.22}, "sites": [["Rb", "1a", 0, 0, 0], ["Rb", "1e", 0.5, 0.5, 0], ["Er", "1f", 0, 0.5, 0.5], ["Pu", "1g", 0.5, 0, 0.5], ["Te", "2m", 0.2262, 0, 0.7005], ["Te", "2n", 0.2577, 0.5, 0.2971]], "relaxed_in": "r²SCAN+rVV10", "starting_structure": "a calculated one from the Alexandria database"}, "ground_state": {"method": "r²SCAN+rVV10", "program": "Our DFT code, and our DFT code for spin–orbit coupling", "energy_above_hull_meV_per_atom": 1, "magnetic_order_without_4f_moments": "antiferromagnetic"}, "notes_on_the_results": {"notes": ["Every transition is moved up by 1.04 eV, which makes the least direct gap 1.97 eV, as in HSE06. That is also its band gap, to within 0.02 eV.", "The transition across r²SCAN+rVV10's least direct gap is forbidden or nearly so: its Kane energy 2|p|²/m is under 0.01 eV. The first transition at that point whose mean Kane energy is 1 eV or more lies 1.69 eV higher.", "Some polarisation reaches 1 per μm at 2.16 eV, but from 2.34 to 2.51 eV none does, and only at 2.75 eV do they all. The first polarisation lies along b and the last nearly perpendicular to the ab plane, 90° apart. In between, the strongest absorption falls back to 0.21 per μm, at 2.38 eV.", "Up to 9 eV, the mean ε₂, smoothed by 0.1 eV, has peaks of 0.45 at 2.3 eV, 6.2 at 3.9 eV and 8.0 at 7.2 eV.", "Light of 589 nm lies above the direct gap, so the index there is the real part of a complex one, which we haven't tested and which can change fast with the wavelength. The mean index rises by 0.1782 from 656 to 486 nm, for an Abbe number of 9.1, which doesn't count, since the crystal absorbs at or near those wavelengths.", "The mean indices, the absorption, its onsets and the efficiency are from n and k averaged over the three principal polarisations, whose permittivities are the eigenvalues of the complex tensor. The electronic permittivity is the mean of those eigenvalues in the static limit, and so needn't be the mean index squared. At 589 nm the three polarisations have indices of 2.40, 2.73 and 2.75, and coefficients 4πk/λ of 0.16, 0.45 and 0.56 per μm. The onsets that are given for single polarisations are for linear ones, which needn't be these. Where the polarisations differ much, a real film or powder can be far from their mean, depending on its grains' size and orientation.", "Sunlight (AM1.5G) offers 15.5 mA/cm² above the band gap of 1.96 eV, of which a film 500 nm thick on a mirror, with no reflection at its front, absorbs 9.7. With only the radiative loss of a perfect absorber with that gap, a film's efficiency would be 14.7%. That is as uncertain as the absorption near the edge.", "The shift exceeds the gap that it corrects, so the strength of the absorption near the edge is uncertain. Where that absorption is strong, the index is uncertain too, even at long wavelengths. In a magnet one shift for all transitions is crude, and those within an ion's own shell, which colour many such crystals, are missing. With Pu, spin–orbit coupling could lower the edge by anything from almost nothing to about 1.2 eV, and no value from this spectrum is corrected for that. If p, d or f levels of Pu and Te form a band edge, spin–orbit coupling mixes them, which can brighten a weak or forbidden transition, though not one that parity forbids, and can shrink the spread between polarisations. The 4f electrons of Er are held in the core, so every transition from or to them is missing, and the real crystal can absorb light below these onsets. r²SCAN+rVV10 misplaces the f levels of Pu, so the transitions from or to them are unreliable.", "A weaker band lies below the main absorption, and the onset at 1 per μm may be either's.", "The remaining notes are on the crystal's structure and ground state.", "The ground state's moments on plutonium are the spins alone, without the orbital moments that spin–orbit coupling brings. The real moments on plutonium, and their order, may be quite different, or they may vanish.", "The earlier builds can't add it with PAW files that hold 4f electrons in the core. The runs started from the ground state's moments, but not from its filling of the f orbitals, and may have ended in another. The two runs' gaps are 0.76 eV with the coupling and 0.80 eV without it, and the gap that is given adds that change to the ground state's own. The run with the coupling was started afresh, and also from the state without it. They ended up to 0.2 meV per atom apart, and the lowest is given, though there may be lower states. The spins' common axis was held where it started, and another may be lower in energy."]}, "run_times": {"this_property": ["Our DFT code, HSE06 single point with band energies (16 atoms, 16 k-points, bands at 4 k-points, spin-polarised): 19 min on 16 vCPUs (Intel Xeon).", "Our DFT code, HSE06 single point with band energies (16 atoms, 16 k-points, bands at 4 k-points, spin-polarised): 10 min on 32 vCPUs (Intel Xeon).", "Our DFT code, PBEsol+U single point, 2 runs (16 atoms, 6 k-points, spin-polarised): 11 to 31 s each on 4 vCPUs (AMD EPYC).", "Our DFT code, PBEsol+U search for the lowest filling of the orbitals (16 atoms, 6 k-points, spin-polarised, light settings): 2.0 min on 4 vCPUs (AMD EPYC).", "Our DFT code, r²SCAN+rVV10 single point with independent-particle optics, 2 runs (16 atoms, 64 k-points, spin-polarised): 2.1 min (1 k-point for the optics, 62 empty bands) and 41 min (135 empty bands, k·p interpolation between the k-points) on 16 vCPUs (AMD EPYC).", "Together these used 22 vCPU-hours."]}}